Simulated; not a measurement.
{"formula": "Mg4Zr", "space_group": "I4/mmm", "property": "orbital make-up of the electronic states", "method": {"name": "r²SCAN, with Löwdin's projections of the states", "program": "our DFT code", "known_error": "In our tests on 61 crystals, our DFT code and VASP agreed within 0.05 eV on a centre and 1 point on a share nine times in ten, but another choice of orbitals often changes a share by 10 to 60% of itself, and typically moves a centre by 0.1 eV, or by 0.3 for an early metal's d and 0.7 for a metal's p."}, "notes": ["Our DFT code projects the states on free atoms' orbitals, made orthogonal by Löwdin's method, and our own script averages over energy, so counts and shares are approximate.", "A shell's centre is the mean energy of the middle 80% of its filled states, over all its element's atoms, and its marks are the means around their 10% and 90% points. Its count includes its share of the bonds, so a formally empty shell has one too.", "Energies are from the Fermi level, and states are counted down to −17 eV. A shell may have gaps between its marks, so its centre is a mean and needn't be a level. Weight in a distant band can pull a mark far out, and the centre too.", "Densities of states are of both spins, and are converged to about 5%, except beside narrow peaks and in dips. Those at the Fermi level are averaged over about 0.1 eV, so beside a steep edge they take in its tail."], "caution": "Some of these results are doubtful; see the notes after them.", "values": {"filled_shells": {"Zr 4d": {"electrons_per_atom": 3.6, "centre_eV": -1.07, "lower_mark_eV": -2.6, "upper_mark_eV": -0.2}}, "states_at_the_fermi_level_per_eV_per_atom": 0.48, "mean_states_per_eV_per_atom_in_ranges_from_the_fermi_level": {"−1.5 to 0 eV": 0.66, "−0.3 to 0 eV": 0.62, "0 to 0.3 eV": 0.4, "0 to 1.5 eV": 0.55}, "shares_at_the_fermi_level_percent": {"Zr 4d": 56, "the rest": 44}, "states_at_the_fermi_level_per_eV_per_atom_of_its_element": {"Zr 4d": 1.36}}, "structure": {"cell": {"a": 3.198, "c": 21.797}, "sites": [["Mg", "4e", 0, 0, 0.2008], ["Mg", "4e", 0, 0, 0.3987], ["Zr", "2a", 0, 0, 0]], "relaxed_in": "r²SCAN", "starting_structure": "a calculated one from the Alexandria database"}, "ground_state": {"method": "r²SCAN", "program": "our DFT code", "energy_above_hull_meV_per_atom": 16, "magnetic_order": "none"}, "notes_on_the_results": {"notes": ["Within 1.5 eV of the Fermi level the density of states, per eV and atom and averaged over about 0.1 eV, is highest (0.87) at +1.05 eV. Within 1.5 eV of the Fermi level it is lowest (0.26) at +0.45 eV.", "The rest of the states lies in shells that aren't named, such as most elements' outer s, or in no orbital, as between the atoms. At the Fermi level it is so large that the named shells are a poor description. Most metals' empty p shells aren't projected on, so their neighbours' counts and shares take in part of that weight."]}, "run_times": {"this_property": ["Our DFT code, r²SCAN single point with density of states (5 atoms, 11×11×11 k-mesh, 21×21×21 k-mesh for the density of states): 11 s on 16 vCPUs (AMD EPYC)."]}}